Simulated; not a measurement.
{"formula": "Ba3ZnTe2O9", "space_group": "P-3m1", "property": "band gap", "method": {"name": "HSE06, without phonons or spin–orbit coupling, but for the values that name the coupling", "program": "dft", "known_error": "In our tests HSE06 closed several narrow gaps, of up to 0.3 eV, and an optical one of 0.75 eV. A zero can also be false where the real crystal has a lower symmetry."}, "notes": ["The calculation keeps the crystal's symmetry, so it could miss a gap that needs orbitals or charges to order, or atoms to pair."], "caution": "The crystal's structure or ground state is in some doubt; see the notes after the results.", "values": {"band_gap_eV": 0.0, "band_gap_with_spin_orbit_eV": 0.0}, "structure": {"cell": {"a": 5.879, "c": 7.202}, "sites": [["Ba", "1a", 0, 0, 0], ["Ba", "2d", "1/3", "2/3", 0.3355], ["Zn", "1b", 0, 0, 0.5], ["Te", "2d", "1/3", "2/3", 0.8209], ["O", "3e", 0.5, 0, 0], ["O", "6i", 0.1727, 0.8273, 0.6693]], "relaxed_in": "r²SCAN", "starting_structure": "a calculated one from the Alexandria database"}, "ground_state": {"method": "r²SCAN", "program": "dft", "energy_above_hull_meV_per_atom": 88, "band_gap_eV": 0.0, "band_gap_with_spin_orbit_eV": 0.0, "magnetic_order": "none"}, "notes_on_the_results": {"notes": ["The valence and conduction bands overlap, by at least 0.26 eV.", "When HSE06 is made self-consistent with spin–orbit coupling, any gap is still under 0.05 eV.", "The remaining notes are on the crystal's structure and ground state.", "The ground state's bands, in r²SCAN, touch or overlap only slightly, and that functional can close a real gap."]}, "run_times": {"this_property": ["HSE06 single point with band energies (15 atoms, 100 k-points, bands at 7 k-points): 53 s on 16 vCPUs (AMD EPYC).", "HSE06+SOC single point with band energies (15 atoms, 100 k-points, bands at 2 k-points): 2.7 min on 32 vCPUs (AMD EPYC).", "Together these used 1.7 vCPU-hours."]}}